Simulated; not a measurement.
{"material": "monolayer ZrSe₂ on Pd(100)", "family": "contacts to monolayer semiconductors", "design": {"channel": "ZrSe2", "contact": "Pd", "face": "(100)"}, "system": "monolayer ZrSe₂ on Pd(100)", "channel": "ZrSe₂", "contact": "Pd", "contact_structure": "fcc", "contact_face": "(100)", "method": "One unstrained sheet on a slab of the contact, relaxed in r²SCAN+rVV10 by our DFT code, with 0.1 eV of Gaussian smearing, from a structure that the learned potential PET-MAD had chosen and relaxed. The free sheet's HSE06 band edges, with spin–orbit shifts from r²SCAN in VASP, are placed by the electrostatic potential at the sheet's innermost atoms. The values are the cells' weighted mean.", "check_against_measurements": {"summary": "Against published spectra of 18 monolayers on clean conductors (such as those of Bruix et al.), hole barriers were 0.20 eV off (root mean square, and 0.64 at worst), and the change from one channel to another 0.13 eV off, while three monolayer transistors' electron barriers (Xing et al. and Liu et al.) were 0.16 to 0.63 eV under the calculated ones. The change from one contact to another is much less sure: in those spectra it was 0.23 eV off, no better than predicting no change (0.20), and in devices, mostly of thicker flakes that were calculated as one sheet, it was 0.34 eV off against 0.42, a gain that rests on one laboratory's series, with only 5 of 14 large calculated changes measured at half their size or more. One more measured contact gave no result, as its relaxation didn't settle. A later comparison, with one spectrum each of MoSSe, WSSe, PtTe₂, phosphorene, arsenene and PbI₂ (such as that of Sakano et al.), was worse: their hole barriers were 0.38 eV off (0.73 for phosphorene), and a change of channel 0.41 eV, against 0.73 for predicting none. Beyond those, only the dichalcogenides of Mo and W, PtSe₂, InSe and GaSe were compared. The other properties, the metallic compounds and most of the other contacts weren't.", "properties": {"electron barrier": {"bar": "missed, with an error of 0.23 eV in a change of contact in spectra, against 0.20 for predicting no change, though it met the bar in devices and, over all the spectra, for a change of channel", "least_change_taken_as_resolved": "0.45 eV"}, "hole barrier": {"bar": "missed, with an error of 0.23 eV in a change of contact in spectra, against 0.20 for predicting no change, though it met the bar in devices and, over all the spectra, for a change of channel", "least_change_taken_as_resolved": "0.45 eV"}}, "failed": {"a barrier's change between two contacts, against spectra": "an error in a change of 0.23 eV, against a bar of 0.40 and 0.20 for predicting no change, though it beat that against devices"}}, "limits": "This is an ideal, clean and static contact to an undoped sheet, unlike a metal that is evaporated straight onto one. The free sheet's edges are moved rigidly, which leaves out the contact's screening of the gap and the mixing of their states. Barriers read from transistors can be far lower. Only pure Fe, Co and Ni have spin, and no charge density wave is looked for, though a contact's free top layer can relax into one. The sheet can shift one thin slab's work function by up to about 0.3 eV.", "caution": "Some of these results are doubtful; see the notes after them.", "definitions": "The electron barrier is the sheet's conduction edge less the Fermi level, and the hole barrier the Fermi level less its valence edge. The spacing is between the two facing planes of atoms. The work of separation parts the two without letting either relax.", "free_sheet": {"structure": "1T", "lattice_A": [3.792, 3.792], "ionisation_energy_eV": 6.015, "electron_affinity_eV": 4.972}, "values": {"electron_barrier_eV": 0.42, "hole_barrier_eV": 0.623, "work_function_of_slab_underside_eV": 5.182, "vacuum_level_change_on_adding_sheet_eV": 0.02, "rigid_work_of_separation_J_per_m2": 1.48, "spacing_between_outer_planes_A": 2.158}, "cells": [{"contact_thickness": "5 planes", "contact_strains": [0.0133, -0.0249], "area_A2": 37.36, "weight": 0.5, "values": {"electron_barrier_eV": 0.417, "hole_barrier_eV": 0.625, "work_function_of_slab_underside_eV": 5.176, "vacuum_level_change_on_adding_sheet_eV": 0.025, "rigid_work_of_separation_J_per_m2": 1.494, "spacing_between_outer_planes_A": 2.159}, "largest_force_eV_per_A": 0.026, "structure_from_learned_potential": {"cell_A": [[3.792, 0.0, 0.0], [-1.896, 9.853, 0.0], [0.0, 0.0, 27.261]], "symbols": ["Zr", "Se", "Se", "Zr", "Se", "Se", "Zr", "Se", "Se", "Pd", "Pd", "Pd", "Pd", "Pd", "Pd", "Pd", "Pd", "Pd", "Pd", "Pd", "Pd", "Pd", "Pd", "Pd", "Pd", "Pd", "Pd", "Pd", "Pd", "Pd", "Pd", "Pd", "Pd", "Pd"], "positions_A": [[1.115, 4.11, 18.676], [1.16, 6.363, 20.081], [2.986, 5.104, 17.011], [3.06, 7.373, 18.445], [3.039, 9.483, 20.193], [4.974, 8.602, 16.985], [1.137, 10.68, 18.742], [1.117, 12.89, 20.261], [3.023, 11.751, 17.158], [1.94, 1.98, 14.887], [0.002, 0.019, 14.931], [1.87, 5.93, 14.921], [0.042, 3.935, 14.95], [-0.058, 7.862, 14.975], [0.0, 1.97, 12.925], [1.896, 0.0, 12.925], [0.0, 5.912, 12.925], [1.896, 3.941, 12.925], [1.896, 7.882, 12.925], [1.896, 1.97, 10.941], [0.0, 0.0, 10.941], [1.896, 5.912, 10.941], [0.0, 3.941, 10.941], [0.0, 7.882, 10.941], [0.0, 1.97, 8.959], [1.896, 0.0, 8.959], [0.0, 5.912, 8.959], [1.896, 3.941, 8.959], [1.896, 7.882, 8.959], [1.896, 1.97, 7.0], [0.0, 0.0, 7.0], [1.896, 5.912, 7.0], [0.0, 3.941, 7.0], [0.0, 7.882, 7.0]]}, "structure_after_dft": {"cell_A": [[3.792, 0.0, 0.0], [-1.896, 9.853, 0.0], [0.0, 0.0, 27.261]], "symbols": ["Zr", "Se", "Se", "Zr", "Se", "Se", "Zr", "Se", "Se", "Pd", "Pd", "Pd", "Pd", "Pd", "Pd", "Pd", "Pd", "Pd", "Pd", "Pd", "Pd", "Pd", "Pd", "Pd", "Pd", "Pd", "Pd", "Pd", "Pd", "Pd", "Pd", "Pd", "Pd", "Pd"], "positions_A": [[1.124, 4.112, 18.72], [1.156, 6.38, 20.072], [2.996, 5.076, 17.014], [3.045, 7.373, 18.418], [3.037, 9.462, 20.206], [4.967, 8.635, 16.976], [1.139, 10.676, 18.781], [1.125, 12.891, 20.289], [3.04, 11.754, 17.181], [1.914, 1.978, 14.87], [0.006, 0.018, 14.881], [1.882, 5.928, 14.898], [0.029, 3.937, 14.902], [-0.034, 7.853, 14.941], [0.0, 1.97, 12.899], [1.896, 0.0, 12.899], [0.0, 5.912, 12.899], [1.896, 3.941, 12.899], [1.896, 7.882, 12.899], [1.896, 1.97, 10.933], [0.0, 0.0, 10.933], [1.896, 5.912, 10.933], [0.0, 3.941, 10.933], [0.0, 7.882, 10.933], [0.0, 1.97, 8.974], [1.896, 0.0, 8.974], [0.0, 5.912, 8.974], [1.896, 3.941, 8.974], [1.896, 7.882, 8.974], [1.896, 1.97, 7.03], [0.0, 0.0, 7.03], [1.896, 5.912, 7.03], [0.0, 3.941, 7.03], [0.0, 7.882, 7.03]]}}, {"contact_thickness": "6 planes", "contact_strains": [0.0133, -0.0249], "area_A2": 37.36, "weight": 0.5, "values": {"electron_barrier_eV": 0.422, "hole_barrier_eV": 0.62, "work_function_of_slab_underside_eV": 5.187, "vacuum_level_change_on_adding_sheet_eV": 0.016, "rigid_work_of_separation_J_per_m2": 1.466, "spacing_between_outer_planes_A": 2.157}, "largest_force_eV_per_A": 0.02, "structure_from_learned_potential": {"cell_A": [[3.792, 0.0, 0.0], [-1.896, 9.853, 0.0], [0.0, 0.0, 29.241]], "symbols": ["Zr", "Se", "Se", "Zr", "Se", "Se", "Zr", "Se", "Se", "Pd", "Pd", "Pd", "Pd", "Pd", "Pd", "Pd", "Pd", "Pd", "Pd", "Pd", "Pd", "Pd", "Pd", "Pd", "Pd", "Pd", "Pd", "Pd", "Pd", "Pd", "Pd", "Pd", "Pd", "Pd", "Pd", "Pd", "Pd", "Pd", "Pd"], "positions_A": [[1.115, 0.184, 20.66], [1.164, 2.44, 22.058], [2.99, 1.174, 18.989], [3.064, 3.446, 20.418], [3.044, 5.556, 22.167], [4.98, 4.674, 18.958], [1.143, 6.752, 20.716], [1.118, 8.961, 22.241], [3.028, 7.828, 19.137], [1.87, 1.988, 16.898], [0.04, -0.006, 16.926], [1.899, 5.932, 16.902], [-0.058, 3.92, 16.956], [0.042, 7.893, 16.865], [0.0, 1.97, 14.903], [1.896, 0.0, 14.903], [0.0, 5.912, 14.903], [1.896, 3.941, 14.903], [1.896, 7.882, 14.903], [1.896, 1.97, 12.919], [0.0, 0.0, 12.919], [1.896, 5.912, 12.919], [0.0, 3.941, 12.919], [0.0, 7.882, 12.919], [0.0, 1.97, 10.937], [1.896, 0.0, 10.937], [0.0, 5.912, 10.937], [1.896, 3.941, 10.937], [1.896, 7.882, 10.937], [1.896, 1.97, 8.958], [0.0, 0.0, 8.958], [1.896, 5.912, 8.958], [0.0, 3.941, 8.958], [0.0, 7.882, 8.958], [0.0, 1.97, 7.0], [1.896, 0.0, 7.0], [0.0, 5.912, 7.0], [1.896, 3.941, 7.0], [1.896, 7.882, 7.0]]}, "structure_after_dft": {"cell_A": [[3.792, 0.0, 0.0], [-1.896, 9.853, 0.0], [0.0, 0.0, 29.241]], "symbols": ["Zr", "Se", "Se", "Zr", "Se", "Se", "Zr", "Se", "Se", "Pd", "Pd", "Pd", "Pd", "Pd", "Pd", "Pd", "Pd", "Pd", "Pd", "Pd", "Pd", "Pd", "Pd", "Pd", "Pd", "Pd", "Pd", "Pd", "Pd", "Pd", "Pd", "Pd", "Pd", "Pd", "Pd", "Pd", "Pd", "Pd", "Pd"], "positions_A": [[1.124, 0.178, 20.692], [1.155, 2.443, 22.054], [2.998, 1.151, 18.989], [3.045, 3.441, 20.408], [3.036, 5.538, 22.176], [4.965, 4.694, 18.952], [1.14, 6.746, 20.748], [1.124, 8.959, 22.259], [3.038, 7.825, 19.151], [1.884, 1.986, 16.872], [0.03, -0.002, 16.881], [1.901, 5.931, 16.859], [-0.034, 3.915, 16.915], [0.018, 7.892, 16.843], [0.0, 1.97, 14.872], [1.896, 0.0, 14.872], [0.0, 5.912, 14.872], [1.896, 3.941, 14.872], [1.896, 7.882, 14.872], [1.896, 1.97, 12.904], [0.0, 0.0, 12.904], [1.896, 5.912, 12.904], [0.0, 3.941, 12.904], [0.0, 7.882, 12.904], [0.0, 1.97, 10.94], [1.896, 0.0, 10.94], [0.0, 5.912, 10.94], [1.896, 3.941, 10.94], [1.896, 7.882, 10.94], [1.896, 1.97, 8.983], [0.0, 0.0, 8.983], [1.896, 5.912, 8.983], [0.0, 3.941, 8.983], [0.0, 7.882, 8.983], [0.0, 1.97, 7.036], [1.896, 0.0, 7.036], [0.0, 5.912, 7.036], [1.896, 3.941, 7.036], [1.896, 7.882, 7.036]]}}], "notes_on_the_results": {"notes": ["the sheet is chemically bound, by over 1 J/m², so mixed states may lie in its gap, and the barriers only say where the free sheet's edges would lie"]}, "run_times": ["starting structure from the learned potential PET-MAD, 2 runs (34 to 39 atoms): 39 to 44 s each on 16 vCPUs (AMD EPYC).", "r²SCAN+rVV10 relaxation in our DFT code, 2 runs (34 to 39 atoms): 121 to 207 s each on 16 vCPUs (AMD EPYC, Intel Xeon).", "r²SCAN+rVV10 single point in our DFT code, 2 runs (34 to 39 atoms): 101 to 171 s each on 16 vCPUs (AMD EPYC, Intel Xeon).", "r²SCAN+rVV10 single points on the whole and its two parts in our DFT code, 2 runs (34 to 39 atoms): 67 to 201 s each on 16 vCPUs (AMD EPYC, Intel Xeon)."]}